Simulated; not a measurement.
{"formula": "CaPd6Bi6", "space_group": "Immm", "property": "relaxed structure and formation energy", "method": {"name": "r²SCAN", "program": "dft", "known_error": "On compounds other than oxides and halides in our tests, it missed measured formation enthalpies by 0.06 eV per atom and volumes by 1.6% on average. Its competing phases and elements may have used any of our builds. Put on one zero, their energies agreed within 0.13 meV per atom in nine of ten, but about one magnetic run in fifty ended in another state."}, "notes": ["A learned potential took the relaxation's first steps, and DFT finished it. No distortion of lower symmetry was looked for, except any that an order of spins or orbitals brings, so the crystal may be unstable against one.", "The values with spin–orbit coupling rest on a further run, with no atom moved. All the others leave it out. In our tests on four compounds of Pb, formation energies lay 0.12 eV per atom below measured enthalpies on average without the coupling, and 0.03 below with it.", "The hull is built from a list of measured and predicted phases of these elements, in the same method. Most of those were relaxed by a learned potential and then loosely by DFT, which in a few left the potential's cell as it was.", "In our tests the cohesive energies of 22 transition metals missed by 0.4 eV per atom on average, and a compound carries its elements' errors in proportion.", "Without spin–orbit coupling, which lowers free atoms of Tl, Pb, Bi and Po, the cohesive energy is too high.", "The states at the Fermi level are averaged over about 0.1 eV.", "A label such as Pd1 counts that element's sites, in the structure's order.", "The formation energy is relative to fcc Ca, fcc Pd (ferromagnetic in r²SCAN, unlike the real metal; the moments lower that metal by about 10 meV per Pd atom) and rhombohedral Bi.", "Our list of phases has no other structure of this formula, so none was compared."], "values": {"formation_energy_eV_per_atom": -0.301, "energy_above_hull_meV_per_atom": 118, "cohesive_energy_eV_per_atom": 3.41, "band_gap_eV": 0.0, "states_at_fermi_level_per_eV_per_atom": 0.53, "unenhanced_sommerfeld_coefficient_mJ_per_K2_per_mol_of_atoms": 1.25, "density_g_per_cm3": 11.23, "volume_Å3_per_atom": 21.98, "magnetic_order": "none", "formation_energy_with_spin_orbit_eV_per_atom": -0.253, "band_gap_with_spin_orbit_eV": 0.0, "states_at_fermi_level_with_spin_orbit_per_eV_per_atom": 0.47, "dimensions_of_bonding": 3, "is_polar": false, "nearest_neighbours_Å": {"Pd–Bi": 2.91, "Ca–Bi": 3.15}, "neighbours": {"Ca": "8 Bi (2 at 3.15, 4 at 3.40 and 2 at 3.42 Å)", "Pd1": "6 Bi (4 at 2.91 and 2 at 3.05 Å) and 4 Pd at 2.96 Å", "Pd2": "6 Bi (2 at 2.91, 2 at 2.92 and 2 at 3.06 Å) and 4 Pd (2 at 2.94 and 2 at 2.96 Å)", "Bi1": "6 Pd (2 at 3.05 and 4 at 3.06 Å), 1 Bi at 3.15 Å and 1 Ca at 3.15 Å", "Bi2": "6 Pd at 2.91 Å, 3 Bi (2 at 3.41 and 1 at 3.44 Å) and 1 Ca at 3.42 Å", "Bi3": "6 Pd (2 at 2.91 and 4 at 2.92 Å), 3 Bi (1 at 3.39 and 2 at 3.41 Å) and 2 Ca at 3.40 Å"}, "shortest_distances_of_other_pairs_Å": {"Ca–Pd": 3.78}, "lowest_mixture_of_other_formulas": [{"formula": "PdBi", "space_group": "P6_3/mmc", "share_of_atoms": 0.769, "formation_energy_eV_per_atom": -0.298, "structure_is_from": "the Materials Project"}, {"formula": "CaPdBi", "space_group": "Pnma", "share_of_atoms": 0.231, "formation_energy_eV_per_atom": -0.82, "structure_is_from": "the Materials Project"}], "energy_above_that_mixture_meV_per_atom": 118}, "structure": {"cell": {"a": 5.889, "b": 9.443, "c": 10.277}, "sites": [["Ca", "2a", 0, 0, 0], ["Pd", "4h", 0, 0.2492, 0.5], ["Pd", "8k", 0.25, 0.25, 0.25], ["Bi", "4g", 0, 0.3334, 0], ["Bi", "4i", 0, 0, 0.3326], ["Bi", "4j", 0.5, 0, 0.1647]], "relaxed_in": "r²SCAN", "before_relaxation": {"source": "a calculated one from the Alexandria database", "space_group": "Immm", "cell": {"a": 5.906, "b": 9.58, "c": 10.327}, "sites": [["Ca", "2a", 0, 0, 0], ["Pd", "4h", 0, 0.2539, 0.5], ["Pd", "8k", 0.25, 0.25, 0.25], ["Bi", "4g", 0, 0.3336, 0], ["Bi", "4i", 0, 0, 0.3354], ["Bi", "4j", 0.5, 0, 0.1675]]}}, "notes_on_the_results": {"notes": ["No lower state came from starting with parallel spins."]}, "run_times": {"relaxation_and_ground_state": ["The learned potential PET-MAD, first guess at the structure, which DFT may not use (13 atoms): 11 s on 4 vCPUs (AMD EPYC).", "r²SCAN single point, 2 runs (13 atoms): 23 s (32 k-points, spin-polarised) and 30 s (144 k-points, light settings) on 4 vCPUs (Intel Xeon).", "r²SCAN single point, 3 runs (13 atoms): from 10 s to 18 s (both of those: 144 k-points, spin-polarised, light settings) on 16 vCPUs (Intel Xeon), summing to 45 s.", "r²SCAN relaxation, 2 runs (13 atoms): 15 s (144 k-points, 5 steps) and 31 s (360 k-points, 4 steps) on 16 vCPUs (Intel Xeon).", "r²SCAN single point with band energies (13 atoms, 192 k-points, bands at 136 k-points): 28 s on 16 vCPUs (Intel Xeon).", "r²SCAN single point with density of states (13 atoms, 75 k-points, 600-point k-mesh for the density of states): 23 s on 16 vCPUs (Intel Xeon).", "r²SCAN+SOC single point with density of states (13 atoms, 75 k-points, 600-point k-mesh for the density of states): 61 s on 16 vCPUs (Intel Xeon).", "Together these used 58 vCPU-minutes."]}}